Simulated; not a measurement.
{"step": "cyclo[C(CCHO)CCHCHCH]* + O* → cyclo[C(CCO)CCHCHCH]* + OH*", "face": "Rh(211)", "about": "Part of a network of reactions for the thermal atomic layer deposition of Rh on itself. The slab was cut from the crystal at rev-vdW-DF2's lattice (a = 3.811 Å), and is 8.4 Å thick, with its lowest 50% of atoms held. It has (111) terraces three atoms wide, between (100) steps. In rev-vdW-DF2's tests of this slab with Cl, CO and an adatom, a finer k-mesh than the energies' moved an energy of adsorption by up to 0.02 eV (1.3%), a wider cell (where the site was the same) by 0.006 eV (0.4%), and more held layers by 0.03 eV (1.7%), where the percentages are of those energies' mean size. The clean slab has no moment in rev-vdW-DF2, but r²SCAN+rVV10 has a magnetic state that is 2 meV an atom lower, which isn't used.", "method": "Plane-wave PAW DFT in our DFT code. rev-vdW-DF2 made the structures and vibrations, from starts that learned potentials proposed, and r²SCAN+rVV10, optB88-vdW and RPBE are single points on those structures. optB88-vdW is close kin to rev-vdW-DF2, so their agreement shows little, and RPBE has no dispersion, so it binds large fragments too weakly. A star marks what is adsorbed. Each fragment is alone in its cell on a clean face, where a film that grows is crowded and rough. Energies are electronic, with no zero-point energy unless they say so. The slab is Rh72, with its lowest 36 atoms held, in a cell of 1.07 nm² by 25 Å, with a dipole correction. Its k-mesh is 2×2 shifted for structures and 3×3 for energies, which are extrapolated from a Gaussian smearing of 0.2 eV. Each energy had a search for lower electronic states. rev-vdW-DF2's also tested for a magnet, and the other methods have spin only where it found one. Wavenumbers are with the slab held still, so by the reduced mass the stretch of a bond to one of its atoms is too low, by up to about half where that atom is much the lighter. Reactants and products are each at their lowest found, and apart, from runs that aren't among those timed here. Atoms count as bonded within 1.22 times the sum of their covalent radii plus 0.1 Å, and hollows of different stacking aren't told apart.", "search": "The learned potential PET-MAD began 18 scans and 40 guesses with the bonds half made, and refined the lowest, which it also tried at 24 other places. Another learned potential climbed from 32 copies of the lowest tops. DFT tried 2 of the lowest paths, and a lower one may exist. Moves between sites and conformers are taken to be faster than the step. One calculator jumped between all these structures, which is the likely cause of any warning on its trajectory's energy.", "known_errors": ["Against 15 barriers of small molecules on Ru, Rh, Ir and NiAl, derived from measurements (three are those of functionals that match molecular beams, one of them RPBE), the mean absolute error was 0.41 eV (46% of the mean size) in rev-vdW-DF2, 0.50 (55%) in r²SCAN+rVV10, 0.35 (39%) in optB88-vdW and 0.16 (18%) in RPBE. On average rev-vdW-DF2 put the 7 from the gas 0.56 eV (77%) too low, the 5 splittings on the surface 0.29 eV (31%) too low and the 3 recombinations 0.28 eV (22%) too high. In rev-vdW-DF2, 29 differences between them of over 0.2 eV (0.87 on average) were 58% off, and 86% had the right sign. So rev-vdW-DF2 missed our pass mark (0.2 eV and 25%, with differences under 50% off and 85% right in sign). RPBE met it. Trends between faces are barely tested. No measured case had a halogen, a precursor or a large ligand, or was on Mo or a silicide.", "A random 162 steps were searched again on PET-MAD alone, about three times as hard and from another seed. In rev-vdW-DF2 its top was over 0.1 eV lower (about 14% of a typical barrier) in 24, and that much higher in 11. Only 10 of the lower ones were converged saddles that lead to the products, and those were at most 0.5 eV lower.", "As a test of the program alone, VASP made r²SCAN+rVV10 single points on the same structures for 1099 steps of smaller fragments without spin. Its barriers differed from our DFT code's by a mean 0.004 eV (0.6% of their mean size), and by at most 0.03."], "outcome": "The top is a saddle that was converged on DFT's forces, with a negative curvature along its mode. DFT relaxations from its two sides gave the structures before and after it. Those could stop at 0.05 eV/Å, so either may be a shelf and no true minimum.", "top_above_the_reactants_eV": {"rev-vdW-DF2": 1.32, "r²SCAN+rVV10": 1.42, "optB88-vdW": 1.33, "RPBE": 1.34, "range": "0.10 eV, 7% of their mean size (0.10 eV without RPBE)"}, "reaction_energy_eV": {"rev-vdW-DF2": -0.16, "r²SCAN+rVV10": -0.18, "optB88-vdW": -0.15, "RPBE": -0.31, "range": "0.16 eV, 80% of their mean size (0.03 eV without RPBE)", "signs": "agree"}, "rates": {"about": "By transition-state theory, at kT/h over the highest in free energy of the top and the two sides, with no tunnelling, diffusion or count of equivalent paths. Where two fragments meet, a constant is per site, and is to be multiplied by both coverages. The adsorbate's atoms vibrate harmonically on a rigid slab, with imaginary modes and those under 50 cm⁻¹ raised to that, which understates the entropy of what is loosely bound.", "°C": [200, 300, 400], "forward": {"rev-vdW-DF2_zero_point_change_to_the_top_eV": -0.16, "rev-vdW-DF2_prefactor_over_the_top_at_300_°C_per_s": "9.0e+12", "log10_rate_constant_per_s": {"rev-vdW-DF2": [0.5, 2.8, 4.3], "r²SCAN+rVV10": [-0.5, 1.9, 3.6], "optB88-vdW": [0.4, 2.7, 4.3], "RPBE": [0.3, 2.6, 4.2], "range": [1.0, 0.9, 0.7], "range_without_RPBE": [1.0, 0.9, 0.7]}}, "backward": {"rev-vdW-DF2_zero_point_change_to_the_top_eV": -0.14, "rev-vdW-DF2_prefactor_over_the_top_at_300_°C_per_s": "1.1e+12", "log10_rate_constant_per_s": {"rev-vdW-DF2": [-2.3, 0.2, 2.0], "r²SCAN+rVV10": [-3.5, -0.8, 1.2], "optB88-vdW": [-2.3, 0.2, 2.0], "RPBE": [-4.1, -1.3, 0.7], "range": [1.8, 1.5, 1.3], "range_without_RPBE": [1.2, 1.0, 0.8]}}}, "in_rev-vdW-DF2": {"apart": {"cyclo[C(CCHO)CCHCHCH]*": "O to 1 Rh; C to 1 Rh (×4); C to 3 Rh (×2); C to 2 Rh", "O*": "O to 2 Rh", "OH*": "O to 2 Rh", "cyclo[C(CCO)CCHCHCH]*": "C to 2 Rh (×3); C to 1 Rh (×3); C to 3 Rh"}, "along_the_path": {"before": {"eV_against_the_top_on_the_structures_mesh": -1.08, "parting_C2–H3_Å": 1.11, "forming_H3–O13_Å": 3.0, "bonded": "O to 1 Rh; C to 2 Rh (×2); C to 1 Rh (×4); O to 2 Rh"}, "top": {"eV_against_the_top_on_the_structures_mesh": 0.0, "parting_C2–H3_Å": 1.44, "forming_H3–O13_Å": 1.18, "bonded": "O to 1 Rh; C to 1 Rh (×5); C to 2 Rh (×2); O to 2 Rh"}, "after": {"eV_against_the_top_on_the_structures_mesh": -1.39, "parting_C2–H3_Å": 2.45, "forming_H3–O13_Å": 0.99, "bonded": "C to 1 Rh (×5); C to 3 Rh (×2); O to 2 Rh"}}, "at_the_top": {"bonds_to_the_slab_Å": {"O1–Rh(s)": [2.06], "C2–Rh(s)": [2.26], "C4–Rh(s)": [2.0, 2.26], "C5–Rh(s)": [2.28], "C6–Rh(s)": [2.01, 2.24], "C7–Rh(s)": [2.23], "C9–Rh(s)": [2.35], "C11–Rh(s)": [2.1], "O13–Rh(s)": [1.99, 2.0]}, "own_bonds_Å": {"O1–C2": 1.29, "C2–C4": 1.45, "C4–C5": 1.45, "C5–C6": 1.48, "C6–C7": 1.49, "C7–C9": 1.44, "C5–C11": 1.47, "C9–C11": 1.46, "H3–O13": 1.18}, "bader_charge_e": -1.43, "bader_charges_e": {"O1": -1.0, "C2": 0.53, "C4": -0.18, "C5": -0.06, "C6": -0.2, "C7": -0.1, "C9": -0.11, "C11": -0.1, "O13": -0.86}, "work_function_eV": {"clean": 5.15, "with_it": 4.89}, "d_band_centre_of_the_bonded_atoms_when_clean_eV": -1.75, "largest_move_of_a_slab_atom_Å": 0.22, "wavenumbers_cm-1": "1370i 114 151 195 240 261 268 303 319 324 351 387 407 435 503 571 603 618 720 741 760 781 849 867 952 986 1011 1043 1079 1142 1194 1258 1284 1304 1307 1336 3067 3072 3095", "structure_Å": "O1 0.00 0.00 1.25; C2 -1.26 -0.18 1.03; H3 -1.55 -1.53 1.43; C4 -2.18 0.86 0.61; C5 -3.57 1.10 0.92; C6 -4.27 2.35 0.54; C7 -5.60 2.30 1.19; H8 -6.09 3.22 1.52; C9 -5.72 1.04 1.89; H10 -6.42 0.84 2.70; C11 -4.49 0.28 1.71; H12 -4.14 -0.46 2.44; O13 -1.85 -2.67 1.43; Rh(s) 0.76 0.35 -0.63; Rh(s) -1.74 -0.50 -1.15; Rh(s) -1.33 2.14 -0.69; Rh(s) -3.85 1.21 -1.34; Rh(s) -3.49 3.80 -0.62; Rh(s) -7.21 1.22 0.08; Rh(s) -5.30 -0.69 0.04; Rh(s) -1.03 -3.89 0.09; Rh(s) -3.27 -2.35 0.05"}}, "run_times": ["a search for a fragment's poses with the learned potential PET-MAD (84 atoms): 833 s on 16 vCPUs (AMD EPYC).", "a search for a step's saddles with the learned potential PET-MAD (85 atoms): 2,079 s on 16 vCPUs (AMD EPYC).", "rev-vdW-DF2 search for a saddle and its ends in our DFT code, with the learned potential PET-MAD choosing the steps (85 atoms): 750 s on 16 vCPUs (AMD EPYC).", "rev-vdW-DF2 relaxation of a slab in our DFT code (72 atoms): 34 s on 16 vCPUs (AMD EPYC).", "rev-vdW-DF2 single point on a slab in our DFT code, with a search for lower electronic states, 3 runs (72 to 85 atoms): 25 to 496 s each on 16 vCPUs (AMD EPYC, Intel Xeon).", "r²SCAN+rVV10 single point on a slab in our DFT code, with a search for lower electronic states, 2 runs (72 to 85 atoms): 122 to 157 s each on 16 vCPUs (AMD EPYC).", "optB88-vdW single point on a slab in our DFT code, with a search for lower electronic states, 2 runs (72 to 85 atoms): 38 to 124 s each on 16 vCPUs (AMD EPYC, Intel Xeon).", "RPBE single point on a slab in our DFT code, with a search for lower electronic states, 2 runs (72 to 85 atoms): 29 to 53 s each on 16 vCPUs (AMD EPYC).", "searches for saddles and their ends with a learned potential, and not DFT (85 atoms): 25 s on one shared H100.", "rev-vdW-DF2 force constants of an adsorbate by finite differences in our DFT code, 3 runs (85 atoms): 447 to 569 s each on 16 vCPUs (AMD EPYC)."]}